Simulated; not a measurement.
{"formula": "PbH3SBr3", "space_group": "Cm", "property": "relaxed structure and formation energy", "method": {"name": "r²SCAN+rVV10", "program": "dft", "known_error": "On layered crystals in our tests, it missed measured formation enthalpies by 0.08 eV per atom and volumes by 1.9% on average. Its competing phases and elements may have used any of our builds. Put on one zero, their energies agreed within 0.13 meV per atom in nine of ten, but about one magnetic run in fifty ended in another state."}, "notes": ["The values with spin–orbit coupling rest on a further run, with no atom moved. All the others leave it out. In our tests on four compounds of Pb, formation energies lay 0.12 eV per atom below measured enthalpies on average without the coupling, and 0.03 below with it.", "The hull is built from a list of measured and predicted phases of these elements, in the same method. Most of those were relaxed by a learned potential and then loosely by DFT, which in a few left the potential's cell as it was.", "Without spin–orbit coupling, which lowers free atoms of Tl, Pb, Bi and Po, the cohesive energy is too high.", "The formation energy leaves out zero-point energy, which matters with so much hydrogen.", "A label such as Pb1 counts that element's sites, in the structure's order.", "Our list of phases has no other structure of this formula, so none was compared.", "Without spin–orbit coupling, the gap in r²SCAN+rVV10 of a halide of Tl or Pb is typically about 10% too narrow.", "With spin–orbit coupling a gap in r²SCAN+rVV10 is usually too narrow, so it needn't be nearer the real one than the gap without."], "structure": {"cell": {"a": 14.215, "b": 4.518, "c": 11.42, "beta": 90.95}, "sites": [["Pb", "2a", 0, 0, 0], ["Pb", "2a", 0.0073, 0, 0.4964], ["H", "2a", 0.2737, 0, 0.8849], ["H", "2a", 0.6925, 0, 0.3588], ["H", "4b", 0.2983, 0.2839, 0.2892], ["H", "4b", 0.3023, 0.2161, 0.7393], ["S", "2a", 0.2385, 0, 0.7701], ["S", "2a", 0.7374, 0, 0.2511], ["Br", "2a", 0.0654, 0, 0.25], ["Br", "2a", 0.3579, 0, 0.0504], ["Br", "2a", 0.3664, 0, 0.45], ["Br", "2a", 0.6311, 0, 0.9432], ["Br", "2a", 0.6458, 0, 0.5426], ["Br", "2a", 0.9349, 0, 0.7447]], "relaxed_in": "r²SCAN+rVV10", "before_relaxation": {"source": "a calculated one from the Alexandria database", "space_group": "Cm", "cell": {"a": 15.756, "b": 4.599, "c": 11.468, "beta": 90.4}, "sites": [["Pb", "2a", 0, 0, 0], ["Pb", "2a", 0.0008, 0, 0.4857], ["H", "2a", 0.2922, 0, 0.9051], ["H", "2a", 0.6842, 0, 0.3722], ["H", "4b", 0.2866, 0.2869, 0.3134], ["H", "4b", 0.3171, 0.2129, 0.7581], ["S", "2a", 0.2578, 0, 0.7893], ["S", "2a", 0.7328, 0, 0.269], ["Br", "2a", 0.0694, 0, 0.2478], ["Br", "2a", 0.368, 0, 0.0574], ["Br", "2a", 0.3704, 0, 0.4351], ["Br", "2a", 0.6158, 0, 0.9413], ["Br", "2a", 0.6228, 0, 0.5415], ["Br", "2a", 0.9295, 0, 0.7426]]}}, "values": {"formation_energy_eV_per_atom": -0.533, "energy_above_hull_meV_per_atom": 20, "cohesive_energy_eV_per_atom": 2.74, "band_gap_eV": 3.09, "gap_is_direct": false, "least_direct_gap_eV": 3.26, "density_g_per_cm3": 4.37, "volume_Å3_per_atom": 22.92, "magnetic_order": "none", "formation_energy_with_spin_orbit_eV_per_atom": -0.497, "band_gap_with_spin_orbit_eV": 2.32, "least_direct_gap_with_spin_orbit_eV": 2.5, "dimensions_of_bonding": 2, "is_polar": true, "nearest_neighbours_Å": {"H–S": 1.37, "H–Br": 2.21, "Pb–Br": 2.95}, "neighbours": {"Pb1 and Pb2": "6 Br at 2.95 to 3.09 Å [PbBr₆ octahedron, angles 84 to 97°]", "H1 and H2": "1 S at 1.39 Å, facing 1 Br at 2.21 to 2.22 Å (S–H···Br 168 to 170°)", "H3 and H4": "1 S at 1.37 to 1.38 Å, facing 1 Br at 2.28 to 2.43 Å (S–H···Br 149 to 159°)", "S1 and S2": "3 H at 1.37 to 1.39 Å", "Br1": "2 Pb at 2.95 and 2.99 Å (146° apart)", "Br2 and Br5": "1 H at 2.21 to 2.22 Å (bonded to another atom) and 2 Pb at 3.04 to 3.09 Å (Pb–Br–Pb 94 to 96°)", "Br3 and Br6": "2 H at 2.28 to 2.43 Å (bonded to other atoms) and 2 Pb at 3.03 to 3.06 Å (Pb–Br–Pb 95 to 142°)", "Br4": "2 Pb at 3.01 Å (97° apart)"}, "lowest_mixture_of_other_formulas": [{"formula": "H3SBr", "space_group": "R3m", "share_of_atoms": 0.625, "formation_energy_eV_per_atom": -0.253, "structure_is_from": "OQMD"}, {"formula": "PbBr2", "space_group": "Pnma", "share_of_atoms": 0.375, "formation_energy_eV_per_atom": -1.055, "structure_is_from": "the Materials Project"}], "energy_above_that_mixture_meV_per_atom": 20}, "notes_on_the_results": {"notes": ["DFT reaches this structure both by itself and after a learned potential has taken the relaxation's first steps. No distortion of lower symmetry was looked for, except any that an order of spins or orbitals brings, so the crystal may be unstable against one.", "Through its 6 Br, each Pb shares edges with 2 Pb, and corners with 2 Pb (Pb–Br–Pb 142 to 146°). That count leaves out S.", "The strongest bonds, judged by their lengths, form layers and separate H₃S groups, and the shortest contact between those is H–Br at 2.21 Å. Between atoms other than H it is S–Br at 3.33 Å.", "The formation energy is relative to fcc Pb, H₂ molecules, orthorhombic S₈ and solid Br₂.", "No moments survive from a start with parallel spins.", "The band gap is indirect, from a point near k = (0, 0.32, 0) to the zone-boundary point k = (1, 0, 0). The least direct gap lies at the zone-boundary point k = (1, 0, 0). Here k is in the reciprocal axes of the conventional cell."]}, "run_times": {"relaxation_and_ground_state": ["The learned potential PET-MAD, first guess at the structure, which DFT may not use (16 atoms): 11 s on 4 vCPUs (AMD EPYC).", "r²SCAN+rVV10 single point, 3 runs (16 atoms, 24 k-points): from 26 s to 28 s (spin-polarised) on 4 vCPUs (Intel Xeon), summing to 81 s.", "r²SCAN+rVV10 relaxation, 4 runs (16 atoms): from 5 s (24 k-points, 5 steps) to 8 s (108 k-points, 5 steps) on 16 vCPUs (AMD EPYC), summing to 29 s.", "r²SCAN+rVV10 single point with band energies, 3 runs (16 atoms, 24 k-points): from 10 s (bands at 45 k-points) to 20 s (bands at 80 k-points) on 16 vCPUs (Intel Xeon), summing to 45 s.", "r²SCAN+rVV10+SOC single point with band energies, 2 runs (16 atoms, 24 k-points): 8 s (bands at 9 k-points) and 21 s (with a search for the band edges over many further k-points) on 16 vCPUs.", "Together these used 34 vCPU-minutes."]}}